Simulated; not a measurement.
{"formula": "LiPdIn2", "space_group": "Fm-3m", "property": "Bader charges", "method": {"name": "r²SCAN, with Bader's analysis of the density", "program": "our DFT code", "known_error": "In our tests on over 100 crystals, our DFT code's and VASP's mean charges of an element differed by 0.01 e in the median, and by about 0.3 e at most, in perchlorates, where our DFT code's match a calculation with all the electrons."}, "notes": ["A Bader charge is not an oxidation state: in a salt it's usually smaller, and in an alloy it also counts how the atoms share the space.", "Our own script averages the atoms' charges, and gives any maximum of the density on a bond between two like atoms of a non-metal or metalloid to those atoms.", "Electrons between the atoms, as in an electride, count as an atom's unless the density has a maximum there."], "values": {"mean_charges_e": {"Li": 0.86, "Pd": -1.0, "In": 0.07}, "mean_basin_volumes_Å3": {"Li": 3.5, "Pd": 22.2, "In": 22.3}}, "structure": {"cell": {"a": 6.553}, "sites": [["Li", "4a", 0, 0, 0], ["Pd", "4b", 0.5, 0.5, 0.5], ["In", "8c", 0.25, 0.25, 0.25]], "relaxed_in": "r²SCAN", "starting_structure": "a calculated one from the Materials Project"}, "ground_state": {"method": "r²SCAN", "program": "our DFT code", "energy_above_hull_meV_per_atom": 7, "magnetic_order": "none"}, "run_times": {"this_property": ["Our DFT code, r²SCAN single point with Bader charges (4 atoms, 14×14×14 k-mesh): 7 s on 4 vCPUs (AMD EPYC)."]}}